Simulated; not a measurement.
{"formula": "K8HBr3Cl4", "space_group": "R-3m", "property": "relaxed structure and formation energy", "method": {"name": "r²SCAN+rVV10", "program": "dft"}, "notes": ["A learned potential took the relaxation's first steps, and DFT finished it. No distortion of lower symmetry was looked for, except any that an order of spins or orbitals brings, so the crystal may be unstable against one.", "The hull is built from a list of measured and predicted phases of these elements, in the same method. Most of those were relaxed by a learned potential and then loosely by DFT, which in a few left the potential's cell as it was.", "A label such as K1 counts that element's sites, in the structure's order.", "The formation energy is relative to bcc K, H₂ molecules, solid Br₂ and Cl₂ molecules.", "Our list of phases has no other structure of this formula, so none was compared.", "The gap in r²SCAN+rVV10 is typically 20 to 30% too narrow, by our tests."], "caution": "Some of these results are doubtful; see the notes after them.", "values": {"formation_energy_eV_per_atom": -1.907, "energy_above_hull_meV_per_atom": 18, "cohesive_energy_eV_per_atom": 3.12, "band_gap_eV": 4.04, "density_g_per_cm3": 2.29, "volume_Å3_per_atom": 31.53, "magnetic_order": "none", "dimensions_of_bonding": 3, "is_polar": false, "nearest_neighbours_Å": {"K–H": 3.1, "K–Cl": 3.11, "K–Br": 3.21}, "neighbours": {"K1": "3 Cl at 3.11 Å and 3 Br at 3.21 Å [KCl₃Br₃ octahedron]", "K2": "1 H at 3.10 Å, 3 Cl (2 at 3.11 and 1 at 3.22 Å) and 2 Br at 3.21 Å [KHCl₃Br₂ octahedron, uneven bonds]", "H": "6 K at 3.10 Å", "Br": "6 K at 3.21 Å", "Cl1": "6 K at 3.22 Å", "Cl2": "6 K at 3.11 Å"}, "lowest_mixture_of_other_formulas": [{"formula": "KCl", "space_group": "Fm-3m", "share_of_atoms": 0.5, "formation_energy_eV_per_atom": -2.288, "structure_is_from": "the Materials Project"}, {"formula": "KBr", "space_group": "Fm-3m", "share_of_atoms": 0.375, "formation_energy_eV_per_atom": -1.979, "structure_is_from": "the Materials Project"}, {"formula": "KH", "space_group": "Fm-3m", "share_of_atoms": 0.125, "formation_energy_eV_per_atom": -0.309, "structure_is_from": "the Materials Project"}], "energy_above_that_mixture_meV_per_atom": 18}, "structure": {"cell": {"a": 8.938, "c": 21.878}, "sites": [["K", "6c", 0, 0, 0.2457], ["K", "18h", 0.1607, 0.8393, 0.0844], ["H", "3a", 0, 0, 0], ["Br", "9e", 0.5, 0, 0], ["Cl", "3b", 0, 0, 0.5], ["Cl", "9d", 0.5, 0, 0.5]], "relaxed_in": "r²SCAN+rVV10", "before_relaxation": {"source": "a calculated one from the Alexandria database", "space_group": "R-3m", "cell": {"a": 9.126, "c": 22.362}, "sites": [["K", "6c", 0, 0, 0.2459], ["K", "18h", 0.1607, 0.8393, 0.0842], ["H", "3a", 0, 0, 0], ["Br", "9e", 0.5, 0, 0], ["Cl", "3b", 0, 0, 0.5], ["Cl", "9d", 0.5, 0, 0.5]]}}, "notes_on_the_results": {"notes": ["No moments survive from a start with parallel spins.", "Whether the band gap is direct is left open, since the calculated cell is nearly 4 copies of a smaller one, whose bands it folds together."], "on_the_method": {"known_error": "On compounds with a large volume per atom in our tests, it missed measured formation enthalpies by 0.06 eV per atom and volumes by 1.7% on average. Its competing phases and elements may have used any of our builds. Put on one zero, their energies agreed within 0.13 meV per atom in nine of ten, but about one magnetic run in fifty ended in another state."}}, "run_times": {"relaxation_and_ground_state": ["The learned potential PET-MAD, first guess at the structure, which DFT may not use (16 atoms): 11 s on 4 vCPUs (AMD EPYC).", "r²SCAN+rVV10 single point (16 atoms, 16 k-points, spin-polarised): 15 s on 4 vCPUs (Intel Xeon).", "r²SCAN+rVV10 relaxation (16 atoms, 16 k-points, 5 steps): 9 s on 4 vCPUs (AMD EPYC).", "r²SCAN+rVV10 relaxation (16 atoms, 108 k-points, 2 steps): 5 s on 16 vCPUs (AMD EPYC).", "r²SCAN+rVV10 single point with band energies, 2 runs (16 atoms, 3×3×3 k-mesh): 12 s (bands at 36 k-points) and 12 s (bands at 17 k-points) on 16 vCPUs (Intel Xeon).", "Together these used 10 vCPU-minutes."]}}